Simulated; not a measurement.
{"formula": "Hf3In", "space_group": "Pm-3m", "property": "phonon-limited electrical resistivity", "method": {"name": "Harmonic phonons and their coupling to the electrons by linear response in PBEsol, with spin–orbit coupling, and then the Boltzmann equation, whose result our own script scales to the converged plasma energy", "program": "dft", "known_error": "In our tests on 16 heavy metals it gave 0.6 to 1.3 times the measured resistivities, and typically 0.85 times."}, "notes": ["The mesh of phonons stands for a supercell 13 Å wide. The electrons' smearing of 0.4 eV, with which the phonons were calculated, can hide a weak charge-density wave. For the sums over the Fermi surface, the phonons and their coupling were interpolated onto a much denser mesh.", "The wire is a square one along an edge of the cubic cell, whose walls scatter every electron diffusely. Wires in other directions may differ: in our two tests on cubic metals, they gave up to 7% more in NiAl, and about twice as much in ReO₃.", "In our tests on 19 superconductors, which were without spin–orbit coupling, λ in PBEsol missed the value inferred from experiment by a factor of 1.4 on average.", "It's in PBEsol since we don't run r²SCAN's linear response with spin–orbit coupling."], "caution": "Some of these results are doubtful; see the notes after them.", "values": {"resistivity_300K_microohm_cm": 31, "resistivity_rise_300K_percent_per_K": 0.35, "resistivity_77K_microohm_cm": 6.1, "resistivity_of_8nm_wire_along_best_of_three_axes_300K_microohm_cm": 49, "current_weighted_mean_free_path_300K_nm": 4.9, "drude_lifetime_300K_fs": 12, "electronic_thermal_conductivity_by_wiedemann_franz_300K_W_per_m_K": 23, "plasma_energy_eV": 3.6, "root_mean_square_fermi_speed_1e6_m_per_s": 0.39, "states_of_both_spins_at_fermi_level_per_eV_per_atom": 0.7, "electron_phonon_coupling_lambda": 0.35, "transport_electron_phonon_coupling": 0.35, "phonon_energy_below_which_half_of_the_transport_coupling_lies_meV": 13, "phonon_energy_below_which_half_of_the_resistivity_at_77K_lies_meV": 12}, "structure": {"cell": {"a": 4.413}, "sites": [["Hf", "3c", 0, 0.5, 0.5], ["In", "1a", 0, 0, 0]], "relaxed_in": "r²SCAN", "starting_structure": "a calculated one from the Alexandria database"}, "ground_state": {"method": "r²SCAN", "program": "dft", "energy_above_hull_meV_per_atom": 0, "magnetic_order": "none"}, "notes_on_the_results": {"notes": ["The values aren't for the structure given, but for the one to which it relaxes again in PBEsol without spin–orbit coupling, where its volume is 2.9% smaller.", "In μΩ cm, the resistivity is 1207 times the transport coupling, λ_tr, over the square of the plasma energy in eV, times 0.98 for how fully 300 K excites the phonons, and times 1.00 for the rest: the current favours the states that scatter least, and the bands change within kT of the Fermi level. The rise with temperature and the value at 77 K are by Ziman's formula, which at 77 K lay 10 to 80% above the full Boltzmann equation in our tests.", "The mean free path isn't scaled to the converged plasma energy, and its convergence with the mesh for the Fermi surface wasn't checked. With an eighth of the points on the mesh for the Fermi surface, the resistivity comes out within 1%, and the wire's differs by under 1%. The full mesh's density of states is within 3% of the converged one. The phonons' own mesh wasn't refined. The phonons were calculated directly at none of the wavevectors that would double the primitive cell, so an instability there could be missed."]}, "run_times": {"this_property": ["PBEsol single point (4 atoms, 5×5×5 k-mesh): 3 s on 4 vCPUs (Intel Xeon).", "PBEsol relaxation, 2 runs (4 atoms): 7 s (500 k-points, 5 steps) and 17 s (2,916 k-points, 4 steps) on 4 vCPUs (Intel Xeon).", "PBEsol+SOC DFPT electron–phonon coupling with its ground state, Boltzmann resistivity and Eliashberg equations (4 atoms, 9×9×9 k-mesh, 3×3×3 q-mesh, 20×20×20 fine k- and q-mesh): 8.3 min on 60 vCPUs (Intel Xeon).", "Together these used 8.3 vCPU-hours."]}}